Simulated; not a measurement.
{"series": "Adatoms on Cu(111) with Pb in a quarter of its top layer", "what_changes": "the adatom", "about": "These values are gathered from the members' own records, and the series may have further members that aren't given here. A pair of members is compared in the methods that have both. The methods disagree on it if two put it in opposite orders, each by more than any stated margin, and it's otherwise too close to tell if one is within that margin. Signs are counted likewise. A percentage is null where the mean size is within the margin. Agreement between methods doesn't show that they're right.", "quantities": [{"quantity": "barrier for hopping, in the easiest direction, in eV", "methods_and_checks": ["Plane-wave PAW in the DFT code. Sites and paths were searched on a learned potential that was corrected to each member's first method, and were converged in every semilocal one, while any hybrid's values are single points. A barrier for hopping is the highest saddle on the lowest route that was found from the adatom's lowest site to a copy of it, less that site's energy. On flat faces, mostly of metals, r²SCAN+rVV10's barriers have a median error of 26% against 87 measurements, which misses our mark of 20%. No strained, capped, alloyed or partly covered metal was among them."], "members": [{"member": "Co", "r²SCAN+rVV10": 0.59, "PBEsol": 0.627, "RPBE": 0.563}, {"member": "Cu", "r²SCAN+rVV10": 0.504, "PBEsol": 0.516, "RPBE": 0.432}, {"member": "Mo", "note": "Its own record lists a doubt, and the adatom is only metastable on the surface.", "r²SCAN+rVV10": 0.493, "PBEsol": 0.707, "RPBE": 0.518}, {"member": "Ru", "note": "Its own record lists a doubt, and the adatom is only metastable on the surface. A rearranged structure has an adsorption energy of -5.35 eV in r²SCAN+rVV10.", "r²SCAN+rVV10": 0.738, "PBEsol": 0.881, "RPBE": 0.781}, {"member": "W", "note": "Its own record lists a doubt, and the adatom is only metastable on the surface. A rearranged structure has an adsorption energy of -5.37 eV in r²SCAN+rVV10.", "r²SCAN+rVV10": 0.746, "PBEsol": 0.913, "RPBE": 0.773}], "agreement": {"margin": 0.02, "all methods": {"on_each_member's_sign": {"agree": 5, "disagree": 0}, "on_each_pair's_order": {"agree": 7, "disagree": 1, "too_close_to_tell": 2}}, "PBEsol against r²SCAN+rVV10": {"on_each_member's_sign": {"agree": 5, "disagree": 0}, "on_each_pair's_order": {"agree": 7, "disagree": 1, "too_close_to_tell": 2}, "mean_difference": 0.115, "mean_absolute_difference_as_percent_of_the_mean_size": 18.7, "mean_absolute_difference_in_changes_between_members_as_percent_of_their_mean_size": 72.2}, "RPBE against r²SCAN+rVV10": {"on_each_member's_sign": {"agree": 5, "disagree": 0}, "on_each_pair's_order": {"agree": 8, "disagree": 0, "too_close_to_tell": 2}, "mean_difference": -0.0008, "mean_absolute_difference_as_percent_of_the_mean_size": 6.3, "mean_absolute_difference_in_changes_between_members_as_percent_of_their_mean_size": 38.4}}}, {"quantity": "barrier for exchange with a surface atom, in eV", "methods_and_checks": ["Plane-wave PAW in the DFT code. Sites and paths were searched on a learned potential that was corrected to each member's first method, and were converged in every semilocal one, while any hybrid's values are single points. In an exchange the adatom takes a surface atom's place, and that atom becomes the adatom. On flat faces, mostly of metals, r²SCAN+rVV10's barriers have a median error of 26% against 87 measurements, which misses our mark of 20%. No strained, capped, alloyed or partly covered metal was among them."], "members": [{"member": "Co", "r²SCAN+rVV10": 1.05, "PBEsol": 1.091, "RPBE": 0.864}, {"member": "Cu", "r²SCAN+rVV10": 0.951, "PBEsol": 0.991, "RPBE": 0.767}, {"member": "Ru", "note": "Its own record lists a doubt, and the adatom is only metastable on the surface. A rearranged structure has an adsorption energy of -5.35 eV in r²SCAN+rVV10.", "r²SCAN+rVV10": 1.15, "PBEsol": 1.197, "RPBE": 1.002}, {"member": "W", "note": "Its own record lists a doubt, and the adatom is only metastable on the surface. A rearranged structure has an adsorption energy of -5.37 eV in r²SCAN+rVV10.", "r²SCAN+rVV10": 1.068, "PBEsol": 1.128, "RPBE": 0.888}], "agreement": {"margin": 0.02, "all methods": {"on_each_member's_sign": {"agree": 4, "disagree": 0}, "on_each_pair's_order": {"agree": 5, "disagree": 0, "too_close_to_tell": 1}}, "PBEsol against r²SCAN+rVV10": {"on_each_member's_sign": {"agree": 4, "disagree": 0}, "on_each_pair's_order": {"agree": 5, "disagree": 0, "too_close_to_tell": 1}, "mean_difference": 0.047, "mean_absolute_difference_as_percent_of_the_mean_size": 4.5, "mean_absolute_difference_in_changes_between_members_as_percent_of_their_mean_size": 10.7}, "RPBE against r²SCAN+rVV10": {"on_each_member's_sign": {"agree": 4, "disagree": 0}, "on_each_pair's_order": {"agree": 5, "disagree": 0, "too_close_to_tell": 1}, "mean_difference": -0.174, "mean_absolute_difference_as_percent_of_the_mean_size": 16.5, "mean_absolute_difference_in_changes_between_members_as_percent_of_their_mean_size": 19.2}}}, {"quantity": "adsorption energy, in eV", "methods_and_checks": ["Plane-wave PAW in the DFT code. Sites and paths were searched on a learned potential that was corrected to each member's first method, and were converged in every semilocal one, while any hybrid's values are single points. An adsorption energy is from the clean slab and the free atom, and is negative where the atom binds. Against 26 measured adsorption energies of metal atoms, nearly all on metals, r²SCAN+rVV10's median error is 26% (0.53 eV; always guessing the measured median gives 15%), and it binds too strongly in 21. That misses our mark of 10%."], "members": [{"member": "Co", "r²SCAN+rVV10": -3.293, "PBEsol": -3.701, "RPBE": -2.592}, {"member": "Cu", "r²SCAN+rVV10": -3.198, "PBEsol": -3.164, "RPBE": -2.309}, {"member": "Mo", "note": "Its own record lists a doubt, and the adatom is only metastable on the surface.", "r²SCAN+rVV10": -2.743, "PBEsol": -3.486, "RPBE": -2.347}, {"member": "Ru", "note": "Its own record lists a doubt, and the adatom is only metastable on the surface. A rearranged structure has an adsorption energy of -5.35 eV in r²SCAN+rVV10.", "r²SCAN+rVV10": -4.062, "PBEsol": -4.991, "RPBE": -3.585}, {"member": "W", "note": "Its own record lists a doubt, and the adatom is only metastable on the surface. A rearranged structure has an adsorption energy of -5.37 eV in r²SCAN+rVV10.", "r²SCAN+rVV10": -3.777, "PBEsol": -4.577, "RPBE": -3.328}], "agreement": {"margin": 0.02, "all methods": {"on_each_member's_sign": {"agree": 5, "disagree": 0}, "on_each_pair's_order": {"agree": 9, "disagree": 1}}, "PBEsol against r²SCAN+rVV10": {"on_each_member's_sign": {"agree": 5, "disagree": 0}, "on_each_pair's_order": {"agree": 9, "disagree": 1}, "mean_difference": -0.569, "mean_absolute_difference_as_percent_of_the_mean_size": 17.1, "mean_absolute_difference_in_changes_between_members_as_percent_of_their_mean_size": 72.1}, "RPBE against r²SCAN+rVV10": {"on_each_member's_sign": {"agree": 5, "disagree": 0}, "on_each_pair's_order": {"agree": 9, "disagree": 1}, "mean_difference": 0.582, "mean_absolute_difference_as_percent_of_the_mean_size": 17.1, "mean_absolute_difference_in_changes_between_members_as_percent_of_their_mean_size": 38.5}}}]}